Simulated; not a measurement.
{"step": "Co(tmeda)Cl2* → Co(tmeda)Cl* + Cl*", "covered_by": "H*, 12 in the cell, or 8.1 a nm²", "abbreviations": {"tmeda": "tetramethylethylenediamine, C6H16N2"}, "face": "CoSi₂(111)", "about": "Part of a network of reactions for the thermal atomic layer deposition of CoSi2 on itself. The slab was cut from the crystal at rev-vdW-DF2's lattice (a = 5.349 Å), and is 10.7 Å thick, with its lowest 50% of atoms held and Si outermost. In rev-vdW-DF2 it had the lowest surface energy of 18 endings of 9 low-index faces that aren't polar, each in its smallest cell, at chemical potentials midway between those of the film's equilibria with its two neighbouring solids. In rev-vdW-DF2's tests of this slab with Cl, CO and an adatom, a finer k-mesh than the energies' moved an energy of adsorption by up to 0.02 eV (1.6%), a wider cell (where the site was the same) by 0.01 eV (1.2%), and more held layers by 0.09 eV (7.5%), where the percentages are of those energies' mean size.", "method": "Plane-wave PAW DFT in our DFT code. rev-vdW-DF2 made the structures and vibrations, from starts that learned potentials proposed, and r²SCAN+rVV10, optB88-vdW and RPBE are single points on those structures. optB88-vdW is close kin to rev-vdW-DF2, so their agreement shows little. RPBE has no dispersion, so it binds large fragments too weakly, to the slab and to each other. A star marks what is adsorbed. Energies are electronic, with no zero-point energy unless they say so. PET-MAD ran with D3 dispersion. The slab is Co48Si96, with its lowest 72 atoms held, in a cell of 1.49 nm² by 30 Å, with a dipole correction. Its k-mesh is 2×2 shifted for structures and 3×3 shifted for energies, which are extrapolated from a Gaussian smearing of 0.2 eV. Each energy had a search for lower electronic states. rev-vdW-DF2's also tested for a magnet, and the other methods have spin only where it found one. In a bond or a structure the slab's atoms are marked (s) and the layer's (l), and z is from the slab's highest atom under the layer alone. Atoms count as bonded within 1.22 times the sum of their covalent radii plus 0.1 Å, and hollows of different stacking aren't told apart. Wavenumbers are with the slab held still, so by the reduced mass the stretch of a bond to one of its atoms is too low, by up to about half where that atom is much the lighter. The layer is held still too, so the stretch of a heavy atom's bond to one of its light atoms can be several times too low. The layer's copies are spectators, and whatever the equation names is added to them. Every structure has that same count, which stay whole on the slab but are arranged anew, and its energy is taken against the layer alone, as its own search arranged it, which needn't be the lowest way. What is added can squeeze the spectators into the rest of a small cell, which can cost more than on a wide face at this coverage. Only a metal atom that is added, bare or in a complex, may bond to spectators, and not if one of its ligands is their like. Any other bond to one counts as another species, and so as another step. Whether such a layer would form, or last at a process's temperature, isn't tested here. Each reactant and product is at its lowest found, in a cell of its own with the whole layer. But Co(tmeda)Cl2* was sought by landing the free molecule, so a lower form may lie behind a barrier. A path may pass through such a form, and the values still count from the given one.", "the_layer_alone_in_rev-vdW-DF2": {"copies_by_their_bonds": {"H to 1 Co and 1 Si": 12}}, "search": "The learned potential PET-MAD began 18 scans and 40 guesses with the bonds half made, tried tops in 80 further arrangements of the spectators, and refined the lowest. A further search put DFT's top on the clean face among the spectators. Another search began from a low pose of Co(tmeda)Cl2* that DFT had relaxed, and DFT also tried pulling that apart. DFT tried only the lowest few paths, and a lower one may exist. Moves between sites, of the spectators too, are taken to be faster than the step.", "known_errors": ["Against 15 barriers of small molecules on Ru, Rh, Ir and NiAl, derived from measurements (three are those of functionals that match molecular beams, one of them RPBE), the mean absolute error was 0.41 eV (46% of the mean size) in rev-vdW-DF2, 0.50 (55%) in r²SCAN+rVV10, 0.35 (39%) in optB88-vdW and 0.16 (18%) in RPBE. On average rev-vdW-DF2 put the 7 from the gas 0.56 eV (77%) too low, the 5 splittings on the surface 0.29 eV (31%) too low and the 3 recombinations 0.28 eV (22%) too high. In rev-vdW-DF2, 29 differences between them of over 0.2 eV (0.87 on average) were 58% off, and 86% had the right sign. So rev-vdW-DF2 missed our pass mark (0.2 eV and 25%, with differences under 50% off and 85% right in sign). RPBE met it. Trends between faces are barely tested. No measured case had a halogen, a precursor or a large ligand, or was on Mo or a silicide.", "In all 26 whole reactions that were checked against tabulated enthalpies (of metal halides, carbonyls and RuO₄), all four methods put the way from the gaseous precursor to the film too far uphill, by a mean 1.6 to 1.9 eV a molecule (47% to 57% of the mean size). Their spread doesn't show this error, and how it's shared among the steps is unknown.", "That check is of clean faces. Among spectators only two values were checked, water's binding among O on Ru and CO's barrier to burning among O on Rh (with 0.44 of a layer, against the measured 0.5), and the mean absolute error was 0.18 eV (20% of the mean size) in rev-vdW-DF2, 0.33 (37%) in r²SCAN+rVV10, 0.18 (21%) in optB88-vdW and 0.27 (30%) in RPBE. These are too few for a pass.", "A lower arrangement may exist. A fragment that is no step's reactant has seldom had such a start.", "Of 161 random states and tops on covered faces, a search twice as long from another seed found one lower by over 0.1 eV for 29 (18%), by 1.12 eV at most, and only a higher one for 25. It found one for 1 of the 2 that had none.", "In 14 random cases with no spin in the narrower cells, VASP's r²SCAN+rVV10 gave the saddles' heights over their two ends within 0.008 eV of this program's on average (1.0% of their mean size), and 0.04 eV at worst."], "outcome": "On the lowest proposed path DFT found no saddle, and its start relaxed straight to the products. The top is no stationary point: DFT relaxed it with its reacting coordinates held where PET-MAD's path was highest, and with springs on any other bond within the adsorbate that was about to part.", "top_above_the_reactants_eV": {"covered": {"rev-vdW-DF2": 0.27, "r²SCAN+rVV10": 0.4, "optB88-vdW": 0.3, "RPBE": 0.31, "range": "0.13 eV, 41% of their mean size (0.13 eV without RPBE)"}}, "top_above_the_free_molecule_eV": {"covered": {"rev-vdW-DF2": -2.22, "r²SCAN+rVV10": -1.77, "optB88-vdW": -2.41, "RPBE": 0.0, "range": "2.41 eV, 151% of their mean size (0.64 eV without RPBE)", "signs": "too near zero to tell"}, "clean": {"rev-vdW-DF2": -2.26, "r²SCAN+rVV10": -2.23, "optB88-vdW": -2.25, "RPBE": -0.23}}, "entrance": "PET-MAD pressed the molecule through the layer onto the slab and lifted it off in several ways, and DFT relaxed only the highest point of the lowest one or two, with the height of its centre held and springs that keep its bonds from stretching far, which can raise it. A point whose layer then moved by over 0.8 Å is passed over, so the easiest way in may be lower. It lay 2.7 Å from the slab, and at -0.30 eV against the free molecule in rev-vdW-DF2. So no clear barrier over the gas was seen, but the potential may hide one further in.", "rates": {"about": "By transition-state theory, at kT/h over the highest in free energy of the top and the two sides, with no tunnelling, diffusion or count of equivalent paths. Where two fragments meet, a constant is per site, and is to be multiplied by both coverages. The adsorbate's atoms vibrate harmonically on a rigid slab, with imaginary modes and those under 50 cm⁻¹ raised to that, which understates the entropy of what is loosely bound. They leave out the layer's own vibrations and the entropy of its arrangements. The products apart have no energy here, so no rise to them is counted.", "°C": [200, 300, 400], "forward": {"rev-vdW-DF2_zero_point_change_to_the_top_eV": 0.02, "rev-vdW-DF2_prefactor_over_the_top_at_300_°C_per_s": "8.1e+11", "log10_rate_constant_per_s": {"rev-vdW-DF2": [8.8, 9.3, 9.7], "r²SCAN+rVV10": [7.5, 8.2, 8.7], "optB88-vdW": [8.4, 9.0, 9.4], "RPBE": [8.4, 9.0, 9.4], "range": [1.3, 1.1, 1.0], "range_without_RPBE": [1.3, 1.1, 1.0]}}, "from_the_gas": {"about": "Of an ideal gas that is trapped at every collision, and then either leaves or takes this step, on 15 sites a nm². It assumes a free way to where the path begins, which may be a ready hole in the layer, so the real chance may be orders of magnitude lower.", "collisions_per_site_and_s_at_10_Pa": [5100.0, 4700.0, 4300.0], "log10_chance_per_collision_if_the_way_in_is_free": {"rev-vdW-DF2": [0.0, 0.0, 0.0], "r²SCAN+rVV10": [0.0, 0.0, 0.0], "optB88-vdW": [0.0, 0.0, 0.0], "RPBE": [-8.8, -8.6, -8.4], "range": [8.8, 8.6, 8.4], "range_without_RPBE": [0.0, 0.0, 0.0]}}}, "in_rev-vdW-DF2": {"apart": {"Co(tmeda)Cl2*": "Co to 1 Co and 3 Si; N to 1 Si; Cl to 1 Si (×2)"}, "along_the_path": {"top": {"eV_against_the_top_on_the_structures_mesh": 0.0, "parting_Co1–Cl26_Å": 2.54, "bonded": "Co to 1 Co and 2 Si; Cl to 1 Si (×2)"}, "after": {"eV_against_the_top_on_the_structures_mesh": -0.47, "parting_Co1–Cl26_Å": 4.04, "bonded": "Co to 1 Co and 2 Si; Cl to 1 Si (×2)"}}, "at_the_top": {"bonds_to_the_slab_Å": {"Co1–Si(s)": [2.4, 2.46], "Co1–Co(s)": [2.73], "Cl26–Si(s)": [2.23], "Cl27–Si(s)": [2.19]}, "own_bonds_Å": {"Co1–N6": 2.27, "C2–N6": 1.48, "N6–C7": 1.48, "N6–C11": 1.48, "C11–C14": 1.52, "Co1–N17": 2.19, "C14–N17": 1.49, "N17–C18": 1.48, "N17–C22": 1.49, "Co1–Cl26": 2.54, "Co1–Cl27": 2.53}, "bader_charge_e": -0.75, "bader_charges_e": {"Co1": 0.5, "C2": 0.28, "N6": -0.93, "C7": 0.3, "C11": 0.31, "C14": 0.3, "N17": -0.92, "C18": 0.3, "C22": 0.28, "Cl26": -0.7, "Cl27": -0.72}, "work_function_eV": {"the_layer_alone": 4.3, "with_it": 3.42}, "moment_of_the_cell_μB": 1.15, "wavenumbers_cm-1": "56 60 65 87 88 102 117 123 136 147 155 186 212 227 235 243 252 265 282 287 298 311 339 383 385 441 449 486 510 575 757 783 910 936 975 982 995 1022 1047 1082 1084 1095 1144 1165 1182 1216 1222 1262 1269 1331 1366 1385 1389 1409 1417 1423 1429 1434 1435 1439 1441 1450 1452 1457 1460 2882 2891 2893 2897 2900 2905 2987 3002 3004 3006 3010 3011 3073 3075 3078 3079", "to_the_nearest_spectators_Å": ["H5–H(l) 2.22", "H25–H(l) 2.39", "Cl26–H(l) 2.84"], "structure_Å": "Co1 0.00 0.00 1.87; C2 -1.21 -2.52 3.48; H3 -1.19 -3.17 4.38; H4 -2.17 -2.00 3.43; H5 -1.10 -3.14 2.59; N6 -0.09 -1.54 3.54; C7 1.14 -2.35 3.69; H8 1.01 -3.08 4.51; H9 2.01 -1.72 3.89; H10 1.32 -2.90 2.75; C11 -0.28 -0.67 4.73; H12 -1.35 -0.42 4.79; H13 -0.02 -1.23 5.65; C14 0.56 0.59 4.65; H15 0.46 1.16 5.59; H16 1.62 0.35 4.51; N17 0.15 1.45 3.50; C18 -1.10 2.17 3.84; H19 -1.45 2.73 2.95; H20 -0.90 2.88 4.66; H21 -1.89 1.48 4.14; C22 1.17 2.52 3.32; H23 1.29 3.09 4.27; H24 2.13 2.09 3.03; H25 0.83 3.21 2.54; Cl26 2.52 -0.09 2.12; Cl27 -2.52 0.06 2.16; Co(s) -0.90 -0.05 -0.70; Si(s) 0.17 -1.78 0.19; Si(s) 0.17 1.70 0.18; Si(s) 3.35 -0.05 0.05; Si(s) -3.05 -0.04 0.04; H(l) -0.47 -4.50 0.95; H(l) -0.52 4.39 0.96; H(l) 2.73 -2.62 0.86"}}, "notes": ["The two faces' tops are bound in unlike ways, so their difference includes a change of path."], "doubts": ["Some of these results are doubtful; see the notes after them."], "notes_on_the_results": {"doubts": ["In rev-vdW-DF2 3 of 5 starts of Co(tmeda)Cl2* didn't stay as they were. The lowest of those became Co(tmeda)Cl* + Cl*, 0.30 eV below the given state, which may be short-lived.", "On PET-MAD 15 of 56 starts of Co(tmeda)Cl2* broke up, so it may split where it reaches the slab, as most of those starts put it in a ready hole in the layer. Its state is only the lowest that stayed whole."]}, "run_times": ["a search for a fragment's layers with the learned potential PET-MAD (179 atoms): 4,039 s on 16 vCPUs (Intel Xeon).", "anneals by molecular dynamics, and relaxations with a learned potential, and not DFT (156 atoms): 36 s on one shared H100.", "relaxations with a learned potential, and not DFT (156 atoms): 1 s on one shared H100.", "rev-vdW-DF2 relaxation of a slab in our DFT code, 4 runs (156 atoms): 91 to 229 s each on 16 vCPUs (AMD EPYC, Intel Xeon).", "rev-vdW-DF2 single point on a slab in our DFT code, with a search for lower electronic states, 3 runs (156 atoms): 85 to 749 s each on 16 vCPUs (AMD EPYC, Intel Xeon).", "a search for a fragment's poses with the learned potential PET-MAD (171 atoms): 2,163 s on 16 vCPUs (Intel Xeon).", "a search for a step's saddles with the learned potential PET-MAD, 4 runs (171 to 183 atoms): 720 to 3,075 s each on 16 vCPUs (AMD EPYC, Intel Xeon).", "a search for a fragment's poses among spectators with the learned potential PET-MAD (183 atoms): 2,537 s on 16 vCPUs (Intel Xeon).", "rev-vdW-DF2 search for a saddle and its ends in our DFT code, with the learned potential PET-MAD choosing the steps, 3 runs (183 atoms): 4,917 to 8,661 s each on 16 vCPUs (AMD EPYC, Intel Xeon).", "r²SCAN+rVV10 single point on a slab in our DFT code, with a search for lower electronic states (156 atoms): 879 s on 16 vCPUs (Intel Xeon).", "optB88-vdW single point on a slab in our DFT code, with a search for lower electronic states (156 atoms): 81 s on 16 vCPUs (AMD EPYC).", "RPBE single point on a slab in our DFT code, with a search for lower electronic states (156 atoms): 118 s on 16 vCPUs (Intel Xeon).", "rev-vdW-DF2 single point on a slab in our DFT code, with a search for lower electronic states (183 atoms): 417 s on 32 vCPUs (AMD EPYC).", "r²SCAN+rVV10 single point on a slab in our DFT code, with a search for lower electronic states (183 atoms): 510 s on 32 vCPUs (AMD EPYC).", "optB88-vdW single point on a slab in our DFT code, with a search for lower electronic states (183 atoms): 304 s on 32 vCPUs (AMD EPYC).", "RPBE single point on a slab in our DFT code, with a search for lower electronic states (183 atoms): 250 s on 32 vCPUs (AMD EPYC).", "rev-vdW-DF2 force constants of an adsorbate by finite differences in our DFT code, 5 runs (183 atoms): 1,662 to 4,424 s each on 16 vCPUs (AMD EPYC, Intel Xeon)."]}